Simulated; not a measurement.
{"formula": "ScMg12", "space_group": "I4/mmm", "property": "optical response and colour of a metal", "method": {"name": "r²SCAN", "program": "dft", "known_error": "In our tests on 21 metals, its reflectance near 633 nm missed the measured one by 4 percentage points in the median, but by 19 to 28 in copper, TiN and AuAl₂, and in an earlier test by 38 in VN."}, "notes": ["The spectrum is that of independent particles, without local fields or spin–orbit coupling. The free electrons' damping isn't calculated, but taken as 0.1 eV. The transitions between bands are smeared by 0.1 eV, and their lifetimes, which would smooth peaks and dips, are left out.", "A reflectance is a flat surface's at normal incidence, and the colour is that of its mirror reflection in daylight. They and ε are means over polarisations. The film is free-standing and has that mean ε, and the sunlight is AM1.5G. The sphere is far smaller than the wavelength, and a value for a range is a mean over photon energy.", "The lowest plasmon is taken as the first energy at which ε₁ rises through zero with an ε₂ under 2, or under 5 if that zero is sharp. The strongest peak of energy loss can lie far higher. Over 8 eV ε₁ often grazes zero, so the plasmon can be many eV wide, and another zero could have counted. Its energy hasn't been tested against measurement."], "structure": {"cell": {"a": 10.18, "c": 5.806}, "sites": [["Sc", "2a", 0, 0, 0], ["Mg", "8f", 0.25, 0.25, 0.25], ["Mg", "8i", 0.3496, 0, 0], ["Mg", "8j", 0.2916, 0.5, 0]], "relaxed_in": "r²SCAN", "starting_structure": "a guess, made by putting other elements into another crystal's structure, and relaxing or resizing it with learned potentials"}, "values": {"unscreened_plasma_energy_of_free_electrons_eV": 4.52, "least_unscreened_plasma_energy_over_polarisations_eV": 4.15, "polarisation_of_plasmon_and_onset": "along c", "lowest_plasmon_eV": 10.89, "interband_onset_eV": null, "reflectance_percent": {"450 nm": 82, "550 nm": 81, "633 nm": 79, "650 nm": 79}, "permittivity_at_633_nm": {"ε1": -27, "ε2": 24}, "interband_ε2": {"0.5 eV": 112, "0.75 eV": 70, "1 eV": 63, "1.25 eV": 52, "1.5 eV": 44, "2 eV": 22, "3 eV": 5.6, "5 eV": 0.74}, "plasmonic_quality_−ε1/ε2_at_633_nm": 1.1, "colour_CIELAB": {"L*": 92, "a*": 0, "b*": -1, "C*": 1}, "sunlight_absorbed_by_an_opaque_piece_percent": 21, "daylight_through_a_10_nm_film_percent": 17, "width_of_hyperbolic_range_eV": 0.0, "absorption_of_a_small_sphere_in_water_um2_per_um3": {"400 to 700 nm": 7.8, "700 to 1350 nm": 2.5}, "mean_interband_ε2_from_800_to_2500_nm": 64}, "ground_state": {"method": "r²SCAN", "program": "dft", "energy_above_hull_meV_per_atom": 56, "magnetic_order": "none"}, "notes_on_the_results": {"notes": ["The free electrons' plasma energy is 4.52 eV (4.2 across c and 5.2 along c). The plasmon is given for light polarised along c, where the crystal conducts best. With the transitions between bands, the lowest plasmon lies at 10.89 eV, where that polarisation's ε₁ rises through zero and ε₂, with the free electrons' part, is 0.07.", "For light polarised along c, the ε₂ of the transitions between bands is already over 1 at 0.3 eV, the lowest energy that is looked at, so no onset is given. But it falls under 1 higher up. Counting only energies below 5 eV, it stays there longest from 4.56 eV, and that stretch lasts up to 20 eV, as far as is looked. A clear window, in which it stays under 1 just above the plasmon, is looked for only where the plasmon lies under 5 eV.", "At 633 nm, depending on the polarisation, it reflects 80% across c and 77% along c, a contrast of 3 points.", "The absorption of a small sphere of it in water has no strong, clear peak between 0.5 and 5 eV, but rises to 352 μm² per μm³ by 5 eV. The sphere's plasmon needs ε₁ near −3.5 and a small ε₂."]}, "run_times": {"this_property": ["r²SCAN single point with independent-particle optics (13 atoms, 180 k-points, 90-point k-mesh for the optics, 158 bands, k·p interpolation between the k-points): 81 s on 4 vCPUs (AMD EPYC)."]}}